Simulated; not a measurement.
{"reaction": "SnMe3Et → SnHMe3 + C2H4", "what": "β-Hydride elimination from Et in ethyltrimethyltin, in the gas", "ligands": {"Me": "methyl", "Et": "ethyl"}, "about": "Each species is calculated as one uncharged molecule in vacuum, in its lowest form found, whatever its form in a real solid, liquid or vapour. Molecules are chosen to fill series, and some have never been made.", "series": ["β-Hydride elimination from Et in MMe3Et, in the gas", "β-Hydride elimination from X in SnMe3X, in the gas", "β-Hydride elimination from Et in SnEtZ3, in the gas"], "method": {"program": "The DFT code, in Gaussian basis sets, with all electrons and scalar relativity (X2C).", "structures": "Shapes, conformers and spins were searched with the learned potential OrbMol-v2. The lowest few of each spin were then relaxed in PBE0-D3(BJ), which also gave the harmonic vibrations. That used x2c-TZVPPall on C and H, and the energies' basis on other atoms.", "energies": "Single points on those structures, each with a search for lower electronic states, in x2c-TZVPPall (quadruple zeta from K on) with added diffuse functions, and with no counterpoise correction. Open shells are unrestricted, and so is a singlet where that lowers it. Each species has the spin that is lowest in ωB97M-V, which is the main method. ωB97M(2) is a double hybrid.", "CCSD(T)": "On restricted Hartree–Fock orbitals, in x2c-TZVPPall, plus MP2's change on going to x2c-QZVPPall with added diffuse functions. Hf to Hg instead have cc-pwCVTZ-PP and cc-pwCVQZ-PP, with core potentials. The valence is correlated, with any shells just under it, and the rest is frozen. It isn't extrapolated to a complete basis.", "thermal_terms": "An ideal gas at 1 bar, of rigid rotors with PBE0-D3(BJ)'s unscaled harmonic vibrations. The entropy of modes under about 100 cm⁻¹ is damped by Grimme's formula. Only one conformer counts, so entropies and free energies of floppy molecules are rough. All the methods share these terms, and the spin–orbit shift.", "charges_and_bond_orders": "Intrinsic charges and spin populations come from the DFT code's own form of intrinsic atomic orbitals, and bond orders are Wiberg–Mayer indices in similar orbitals.", "spin_orbit_coupling": "Its shift is that of self-consistent two-component PBE0, in a triple-zeta basis with spin–orbit core potentials on heavy atoms. A light degenerate radical has its first-order lowering instead, and a free F, Cl or Br atom has its hydride's shift plus that lowering (an atom's from the DFT code's built-in PBE atom)."}, "check_against_measurements": "This kind of step is unchecked, as the check had no such case. On 16 measured enthalpies of reductive elimination (of H2, CH4, SiH4 or a halogen, mostly from groups 13 and 14), ωB97M-V is off by a mean of 11 kJ/mol (3.7%), and passes the marks that were set beforehand.", "check_of_the_search": "Of 139 random reactions that were searched again, with 2.5 times the effort and other random starts, 0 of 263 species and 2 of 32 saddles came out over 4 kJ/mol lower. The largest fall in a barrier was 41 kJ/mol (13%). The reaction enthalpies moved by a mean of 0.1 kJ/mol (0.04%). That leaves out 1 whose repeat hadn't ended.", "products_less_reactants": {"enthalpy_at_298_K_kJ_per_mol": {"ωB97M-V": 106.1, "PBE0-D3(BJ)": 119.0, "r²SCAN-D4": 110.1, "ωB97M(2)": 108.5, "CCSD(T)": 105.6}, "agreement": "The 5 values agree on its sign. They span 13 kJ/mol, or 13% of ωB97M-V's.", "its_parts_kJ_per_mol": {"ωB97M-V electronic energy": 122.7, "spin–orbit shift": 0.0, "PBE0-D3(BJ) zero-point energy": -17.9, "heating to 298 K": 1.2}, "PBE0-D3(BJ)_entropy_at_298_K_J_per_mol_K": 140, "ωB97M-V_Gibbs_energy_at_1_bar_kJ_per_mol": {"298 K": 64, "500 K": 34, "700 K": 4}, "D3(BJ)_dispersion's_part_of_PBE0's_value_kJ_per_mol": 11.0}, "barrier": {"path": "One step, in the reactant's spin, in which a hydrogen moves from the ligand's β carbon to the centre, through a four-membered ring. No other mechanism was searched, and one may be faster.", "search": "It's the lowest found in 16 tries with the learned potential OrbMol-v2, refined in PBE0-D3(BJ). It was followed downhill to both sides in PBE0-D3(BJ) too.", "check_against_measurements": "This reaction counts as unchecked, as the check had too few cases like it. A check on 9 measured activation energies (of β-hydride elimination from alkyls of B, Al and Ga, and of the decay of SiH4, Si2H6 and GeH4) missed its marks, as only 5 gave a saddle in PBE0. With ωB97M-V added for such saddles, 9 of the same cases give one, and ωB97M-V is off by a mean of 10 kJ/mol (6.3%), and most on Si2H6, whose saddle lies under its products. Its changes between like molecules are 83% off, and too few are clear for a verdict.", "from_the_separate_reactants_to_the_saddle_without_tunnelling": {"enthalpy_at_298_K_kJ_per_mol": {"ωB97M-V": 330.6, "PBE0-D3(BJ)": 322.4, "r²SCAN-D4": 306.7, "ωB97M(2)": 336.3, "CCSD(T)": 333.1}, "agreement": "The 5 values agree on its sign. They span 30 kJ/mol, or 9% of ωB97M-V's.", "its_parts_kJ_per_mol": {"ωB97M-V electronic energy": 350.3, "spin–orbit shift": 0.1, "PBE0-D3(BJ) zero-point energy": -18.9, "heating to 298 K": -1.0}, "PBE0-D3(BJ)_entropy_at_298_K_J_per_mol_K": -10, "ωB97M-V_Gibbs_energy_at_1_bar_kJ_per_mol": {"298 K": 334, "500 K": 334, "700 K": 335}, "D3(BJ)_dispersion's_part_of_PBE0's_value_kJ_per_mol": -2.0}, "saddle_in_PBE0-D3(BJ)": {"imaginary_wavenumber_cm⁻¹": 887, "breaking": [{"bond": "C–H", "length_Å": 1.74, "order": 0.26}, {"bond": "Sn–C", "length_Å": 2.52, "order": 0.28}], "forming": [{"bond": "Sn–H", "length_Å": 1.946, "order": 0.38}], "moving_hydrogen's_intrinsic_charge_e": -0.25, "centre's_intrinsic_charge_e": 1.25, "atoms_Å": "Sn 0.000 0.000 0.000; C 0.226 -1.181 -1.788; H 1.187 -1.692 -1.778; H 0.193 -0.514 -2.651; H -0.588 -1.902 -1.867; C 0.751 -0.485 1.961; H 1.684 -1.040 1.875; H 0.944 0.444 2.498; H 0.012 -1.067 2.512; C -2.171 -0.028 0.308; H -2.446 0.623 1.139; H -2.482 -1.050 0.540; H -2.687 0.304 -0.593; C 1.045 2.341 -0.579; C -0.326 2.465 -0.411; H 1.749 0.761 -0.385; H 1.725 2.652 0.204; H 1.478 2.325 -1.571; H -0.990 2.445 -1.264; H -0.739 2.778 0.539"}}, "rates": {"method": "Transition-state theory for this one path, with no tunnelling or recrossing. It's capped where the step or its reverse would outrun the collisions of hard spheres 5 Å across. It's the forward rate alone, in the high-pressure limit, so a small molecule at a reactor's pressure can be far slower, and a surface far faster. The rates aren't checked against measurements, and an error of 10 kJ/mol changes one 8-fold at 300 °C. The methods share their entropies, whose error can be tenfold too, and isn't in the spread.", "200 °C": {"log10_of_the_rate_per_s": {"ωB97M-V": -23.9, "PBE0-D3(BJ)": -23.0, "r²SCAN-D4": -21.3, "ωB97M(2)": -24.6, "CCSD(T)": -24.2}, "spread_across_methods_in_powers_of_ten": 3.3, "in_ωB97M-V": {"set_by": "the saddle", "ΔH_kJ_per_mol": 331, "log10_of_the_prefactor_of_exp(−ΔH/RT)_per_s": 12.6}}, "300 °C": {"log10_of_the_rate_per_s": {"ωB97M-V": -17.4, "PBE0-D3(BJ)": -16.7, "r²SCAN-D4": -15.2, "ωB97M(2)": -17.9, "CCSD(T)": -17.6}, "spread_across_methods_in_powers_of_ten": 2.7, "in_ωB97M-V": {"set_by": "the saddle", "ΔH_kJ_per_mol": 331, "log10_of_the_prefactor_of_exp(−ΔH/RT)_per_s": 12.8}}, "400 °C": {"log10_of_the_rate_per_s": {"ωB97M-V": -12.8, "PBE0-D3(BJ)": -12.2, "r²SCAN-D4": -11.0, "ωB97M(2)": -13.3, "CCSD(T)": -13.0}, "spread_across_methods_in_powers_of_ten": 2.3, "in_ωB97M-V": {"set_by": "the saddle", "ΔH_kJ_per_mol": 332, "log10_of_the_prefactor_of_exp(−ΔH/RT)_per_s": 12.9}}}, "species": [{"species": "SnMe3Et", "name": "ethyltrimethyltin", "formula": "C5H14Sn", "spin": "singlet", "starts_relaxed": {"by the learned potential": 24, "by DFT, until clearly higher": 3}, "in_PBE0-D3(BJ)": {"bonds_to_the_centre": [{"ligand": "Me", "count": 3, "distances_Å": {"Sn–C": 2.151}, "bond_order": 0.88, "relaxed_force_constant_N_per_m": 210, "ligand's_intrinsic_charge_e": -0.3}, {"ligand": "Et", "count": 1, "distances_Å": {"Sn–C": 2.159}, "bond_order": 0.86, "relaxed_force_constant_N_per_m": 204, "ligand's_intrinsic_charge_e": -0.28}], "angles_degrees": {"C–Sn–C": [109, 110, 111]}, "centre's_charge_e": {"intrinsic": 1.17, "Bader": 1.59}, "dipole_moment_D": 0.15, "highest_filled_level_eV": -7.18, "orbital_gap_eV": 6.84, "zero_point_energy_kJ_per_mol": 452.8, "entropy_at_298_K_J_per_mol_K": 449, "strongest_harmonic_infrared_bands_[cm⁻¹,km/mol]": [[531, 64], [776, 155], [3031, 47], [3057, 53], [3151, 53]], "atoms_Å": "Sn 0.000 0.000 0.000; C 0.622 -1.173 -1.692; H 1.697 -1.075 -1.846; H 0.109 -0.841 -2.595; H 0.391 -2.226 -1.528; C 1.056 -0.672 1.749; H 2.131 -0.563 1.607; H 0.758 -0.089 2.620; H 0.837 -1.723 1.942; C -2.116 -0.230 0.301; H -2.446 0.362 1.155; H -2.357 -1.277 0.490; H -2.664 0.098 -0.583; C 1.982 2.285 -0.616; C 0.496 2.069 -0.366; H 2.585 1.966 0.238; H 2.218 3.337 -0.801; H 2.331 1.719 -1.484; H -0.094 2.407 -1.222; H 0.158 2.651 0.495"}}, {"species": "SnHMe3", "name": "hydridotrimethyltin", "formula": "C3H10Sn", "spin": "singlet", "starts_relaxed": {"by the learned potential": 16, "by DFT, until clearly higher": 1}, "in_PBE0-D3(BJ)": {"bonds_to_the_centre": [{"ligand": "H", "count": 1, "distances_Å": {"Sn–H": 1.722}, "bond_order": 0.92, "relaxed_force_constant_N_per_m": 208, "ligand's_intrinsic_charge_e": -0.17}, {"ligand": "Me", "count": 3, "distances_Å": {"Sn–C": 2.146}, "bond_order": 0.89, "relaxed_force_constant_N_per_m": 214, "ligand's_intrinsic_charge_e": -0.29}], "angles_degrees": {"C–Sn–C": [110], "C–Sn–H": [109]}, "centre's_charge_e": {"intrinsic": 1.03, "Bader": 1.55}, "dipole_moment_D": 0.58, "highest_filled_level_eV": -7.83, "orbital_gap_eV": 7.56, "zero_point_energy_kJ_per_mol": 300.8, "entropy_at_298_K_J_per_mol_K": 370, "strongest_harmonic_infrared_bands_[cm⁻¹,km/mol]": [[513, 147], [765, 155], [787, 101], [1889, 217], [3155, 43]], "atoms_Å": "Sn 0.000 0.000 0.000; H -1.042 -1.278 0.495; C 1.783 -0.826 -0.864; H 2.446 -0.023 -1.187; H 1.535 -1.443 -1.728; H 2.308 -1.441 -0.134; C -1.004 1.217 -1.455; H -1.919 1.633 -1.033; H -0.357 2.038 -1.764; H -1.262 0.625 -2.333; C 0.515 1.197 1.705; H -0.380 1.625 2.156; H 1.028 0.592 2.452; H 1.176 2.009 1.400"}}, {"species": "C2H4", "name": "ethylene", "formula": "C2H4", "smiles": "C=C", "spin": "singlet"}], "run_times": ["search over shapes, conformers and spins, with the learned potential OrbMol-v2, 3 runs (6 to 20 atoms): 14 to 104 s each on 4 vCPUs (AMD EPYC).", "PBE0-D3(BJ) relaxations and vibrations, in the DFT code (20 atoms): 227 s on 8 vCPUs (AMD EPYC).", "single points in four functionals, with PBE0's charges and bond orders, in the DFT code, 2 runs (20 atoms): 117 s each on 8 vCPUs (AMD EPYC).", "PBE0-D3(BJ) relaxations and vibrations, in the DFT code, 2 runs (6 to 14 atoms): 10 to 156 s each on 4 vCPUs (AMD EPYC).", "single points in four functionals, with PBE0's charges and bond orders, in the DFT code, 2 runs (6 to 14 atoms): 17 to 93 s each on 4 vCPUs (AMD EPYC).", "PBE0 single points without and with spin–orbit coupling, in the DFT code, 2 runs (20 atoms): 12 to 16 s each on 8 vCPUs (AMD EPYC).", "CCSD(T) in a triple-zeta basis, and MP2 in a quadruple-zeta one, in the DFT code, 3 runs (14 to 20 atoms): 51 to 361 s each on 16 vCPUs (AMD EPYC).", "PBE0 single points without and with spin–orbit coupling, in the DFT code, 2 runs (6 to 14 atoms): 3 to 12 s each on 4 vCPUs (AMD EPYC).", "CCSD(T) in a triple-zeta basis, and MP2 in a quadruple-zeta one, in the DFT code (6 atoms): 5 s on 4 vCPUs (AMD EPYC).", "search for the saddle point, with the learned potential OrbMol-v2 (20 atoms): 315 s on 4 vCPUs (AMD EPYC).", "PBE0-D3(BJ) saddle search and vibrations, in the DFT code (20 atoms): 564 s on 8 vCPUs (Intel Xeon)."]}